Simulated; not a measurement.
{"formula": "Sr4Bi2N", "space_group": "I4/mmm", "property": "optical response and colour of a metal", "method": {"name": "r²SCAN+rVV10", "program": "dft", "known_error": "In our tests on 21 metals, its reflectance near 633 nm missed the measured one by 4 percentage points in the median, but by 19 to 28 in copper, TiN and AuAl₂, and in an earlier test by 38 in VN."}, "notes": ["The spectrum is that of independent particles, without local fields or spin–orbit coupling. The free electrons' damping isn't calculated, but taken as 0.1 eV. The transitions between bands are smeared by 0.1 eV, and their lifetimes, which would smooth peaks and dips, are left out.", "A reflectance is a flat surface's at normal incidence, and the colour is that of its mirror reflection in daylight. They and ε are means over polarisations. The film is free-standing and has that mean ε, and the sunlight is AM1.5G. The sphere is far smaller than the wavelength, and a value for a range is a mean over photon energy.", "The lowest plasmon is taken as the first energy at which ε₁ rises through zero with an ε₂ under 2, or under 5 if that zero is sharp. The strongest peak of energy loss can lie far higher."], "structure": {"cell": {"a": 5.107, "c": 17.125}, "sites": [["Sr", "4c", 0, 0.5, 0], ["Sr", "4e", 0, 0, 0.1606], ["Bi", "4e", 0, 0, 0.3603], ["N", "2a", 0, 0, 0]], "relaxed_in": "r²SCAN+rVV10", "starting_structure": "a calculated one from the Open Quantum Materials Database"}, "values": {"unscreened_plasma_energy_of_free_electrons_eV": 2.15, "least_unscreened_plasma_energy_over_polarisations_eV": 1.73, "polarisation_of_plasmon_and_onset": "across c", "lowest_plasmon_eV": 1.39, "interband_onset_eV": null, "width_of_clear_window_above_plasmon_eV": 0.0, "reflectance_percent": {"450 nm": 28, "550 nm": 21, "633 nm": 16, "650 nm": 14}, "permittivity_at_633_nm": {"ε1": 5.4, "ε2": 0.39}, "interband_ε2": {"0.5 eV": 23, "0.75 eV": 7.3, "1 eV": 6.5, "1.25 eV": 8.2, "1.5 eV": 0.62, "2 eV": 0.4, "3 eV": 4.8, "5 eV": 6.6}, "colour_CIELAB": {"L*": 53, "a*": -2, "b*": -13, "C*": 13}, "sunlight_absorbed_by_an_opaque_piece_percent": 70, "daylight_through_a_10_nm_film_percent": 82, "width_of_hyperbolic_range_eV": 0.08, "absorption_of_a_small_sphere_in_water_um2_per_um3": {"400 to 700 nm": 2.9, "700 to 1350 nm": 14}, "mean_interband_ε2_from_800_to_2500_nm": 7.7}, "ground_state": {"method": "r²SCAN+rVV10", "program": "dft", "energy_above_hull_meV_per_atom": 55, "magnetic_order": "none"}, "notes_on_the_results": {"notes": ["The free electrons' plasma energy is 2.15 eV (2.3 across c and 1.7 along c). The plasmon is given for light polarised across c, where the crystal conducts best. With the transitions between bands, the lowest plasmon lies at 1.39 eV, where that polarisation's ε₁ rises through zero and ε₂, with the free electrons' part, is 1.3. By axis, the lowest plasmons are: 1.39 eV across c and 1.57 eV (a zero at 0.34 eV is too damped) along c.", "Up to 8 eV, the mean ε₂ of the transitions between bands has local peaks of 23 at 0.4 eV and 14 at 3.4 eV. For light polarised across c, the ε₂ of the transitions between bands is already over 1 at 0.3 eV, the lowest energy that is looked at, so no onset is given. But it falls under 1 higher up. Counting only energies below 5 eV, it stays there longest from 1.42 eV, and that stretch ends at 2.18 eV. It is over 1 at the plasmon, so no clear window, in which it would stay under 1, opens there.", "At 633 nm, depending on the polarisation, it reflects 17% across c and 13% along c, a contrast of 5 points by the unrounded values.", "Between 0.5 and 5 eV, a small sphere of it in water absorbs with its most prominent peak at 1.47 eV, where its cross-section for each volume is 44 μm² per μm³ and ε is −3.1 + 1.1i for the polarisation that absorbs most. By 5 eV that cross-section has risen further, to 68. The sphere's plasmon needs ε₁ near −3.5 and a small ε₂.", "From 1.46 eV to 1.54 eV the crystal is hyperbolic: ε₁ is negative for one polarisation and positive for another, and in both larger in size than ε₂. The loss matters least at 1.52 eV, where ε is 1.9 + 0.73i across c and −1.2 + 0.49i along c. Its lower end is set by the positive ε₁, and just beyond it ε is 0.94 + 0.97i across c. Its upper end is set by the negative ε₁, and just beyond it ε is −0.37 + 0.40i along c."]}, "run_times": {"this_property": ["r²SCAN+rVV10 single point with independent-particle optics (7 atoms, 288 k-points, 144-point k-mesh for the optics, 119 bands, k·p interpolation between the k-points): 57 s on 4 vCPUs (Intel Xeon)."]}}